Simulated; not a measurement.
{"fragment": "CNH2", "formula": "CH2N", "face": "Mo(321)", "about": "Part of a network of reactions for the thermal atomic layer deposition of Mo on itself. The slab was cut from the crystal at rev-vdW-DF2's lattice (a = 3.149 Å), and is 8.2 Å thick, with its lowest 45% of atoms held. It has narrow (110) terraces, between close-packed steps. In rev-vdW-DF2's tests of this slab with Cl, CO and an adatom, a finer k-mesh than the energies' moved an energy of adsorption by up to 0.02 eV (0.9%), a wider cell (where the site was the same) by 0.010 eV (0.5%), and more held layers by 0.007 eV (0.4%), where the percentages are of those energies' mean size.", "method": "Plane-wave PAW DFT. rev-vdW-DF2 made the structures and vibrations, from starts that learned potentials proposed, and r²SCAN+rVV10, optB88-vdW and RPBE are single points on those structures. optB88-vdW is close kin to rev-vdW-DF2, so their agreement shows little, and RPBE has no dispersion, so it binds large fragments too weakly. A star marks what is adsorbed. Each fragment is alone in its cell on a clean face, where a film that grows is crowded and rough. Energies are electronic, with no zero-point energy unless they say so. The slab is Mo66, with its lowest 30 atoms held, in a cell of 1.11 nm² by 22.5 Å, with a dipole correction. Its k-mesh is 2×2 shifted for structures and 3×3 for energies, which are extrapolated from a Gaussian smearing of 0.2 eV. Each energy had a search for lower electronic states. rev-vdW-DF2's also tested for a magnet, and the other methods have spin only where it found one. Free molecules and solids were relaxed in rev-vdW-DF2 too, in cells and meshes of their own, and each method has one cutoff for them and the slab. Atoms count as bonded within 1.22 times the sum of their covalent radii plus 0.1 Å, and hollows of different stacking aren't told apart. Wavenumbers are with the slab held still, so by the reduced mass the stretch of a bond to one of its atoms is too low, by up to about half where that atom is much the lighter.", "search": "The learned potential PET-MAD relaxed 40 starts, which were made by docking it at random sites. It then tried 16 changes to the lowest. Another learned potential relaxed 96 more starts. DFT relaxed 2 of the proposed structures.", "known_errors": ["Against 9 binding energies of H, O and small molecules on Ru, Rh and Ir, derived from measurements, the mean absolute error was 0.33 eV (29% of the mean size) in rev-vdW-DF2, 0.49 (43%) in r²SCAN+rVV10, 0.33 (29%) in optB88-vdW and 0.29 (25%) in RPBE. In rev-vdW-DF2, all of them were too strong. RPBE's error is mostly that of NH₃ and two alkanes, which it binds too weakly or not at all. In rev-vdW-DF2, 7 differences between them of over 0.2 eV (0.61 on average) were 25% off, and 100% had the right sign. So rev-vdW-DF2 missed our pass mark (0.2 eV and 25%, with differences under 50% off and 85% right in sign). Trends between faces are barely tested. No measured case had a halogen, a precursor or a large ligand, or was on Mo or a compound.", "A random 75 early fragments were searched again, about three times as hard and from another seed. In rev-vdW-DF2 that found a state over 0.1 eV lower (3% of a mean formation energy) in 6 of them, by at most 0.8 eV. The larger ones among them had had about 50 to 65 starts on PET-MAD, where later ones have 112."], "formation_energy_eV": {"reaction": "CH4(g) + NH3(g) → CNH2* + 2.5 H2(g)", "rev-vdW-DF2": 0.34, "r²SCAN+rVV10": 0.44, "optB88-vdW": 0.42, "RPBE": 1.19, "range": "0.85 eV, 142% of their mean size (0.10 eV without RPBE)", "signs": "agree"}, "in_rev-vdW-DF2": {"bonded": "C to 4 Mo; N to 1 Mo", "bonds_to_the_slab_Å": {"C1–Mo(s)": [2.13, 2.15, 2.24, 2.3], "N2–Mo(s)": [2.26]}, "own_bonds_Å": {"C1–N2": 1.45, "N2–H3": 1.02, "N2–H4": 1.03}, "bader_charge_e": -0.91, "bader_charges_e": {"C1": -0.59, "N2": -1.07, "H3": 0.38, "H4": 0.38}, "work_function_eV": {"clean": 4.45, "with_it": 4.05}, "d_band_centre_of_the_bonded_atoms_when_clean_eV": -0.2, "largest_move_of_a_slab_atom_Å": 0.17, "wavenumbers_cm-1": "164 273 325 383 405 585 836 1052 1082 1540 3301 3388", "poses_and_their_eV_above_it_on_the_structures_mesh": [["C to 4 Mo; N to 1 Mo", 0.0], ["C to 3 Mo; N to 1 Mo", 0.41]], "structure_Å": "C1 0.00 0.00 0.15; N2 -0.31 -0.44 1.49; H3 -0.93 0.20 2.01; H4 0.51 -0.69 2.05; Mo(s) -1.28 0.61 -1.44; Mo(s) 0.81 -1.32 -1.46; Mo(s) 1.66 1.10 -0.68; Mo(s) -1.17 -1.98 0.08"}, "run_times": ["a search for a fragment's poses with the learned potential PET-MAD (70 atoms): 93 s on 16 vCPUs (AMD EPYC).", "relaxations with a learned potential, and not DFT (70 atoms): 10 s on one shared H100.", "rev-vdW-DF2 relaxation of a slab, 3 runs (66 to 70 atoms): 29 to 83 s each on 16 vCPUs (AMD EPYC).", "rev-vdW-DF2 single point on a slab, with a search for lower electronic states, 3 runs (66 to 70 atoms): 15 to 701 s each on 16 vCPUs (AMD EPYC, Intel Xeon).", "r²SCAN+rVV10 single point on a slab, with a search for lower electronic states, 2 runs (66 to 70 atoms): 109 to 325 s each on 16 vCPUs (AMD EPYC, Intel Xeon).", "optB88-vdW single point on a slab, with a search for lower electronic states, 2 runs (66 to 70 atoms): 31 to 50 s each on 16 vCPUs (AMD EPYC).", "RPBE single point on a slab, with a search for lower electronic states, 2 runs (66 to 70 atoms): 29 to 41 s each on 16 vCPUs (AMD EPYC).", "rev-vdW-DF2 force constants of an adsorbate by finite differences in the DFT code (70 atoms): 1,071 s on 16 vCPUs (Intel Xeon)."]}